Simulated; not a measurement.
{"title": "The residual resistivity of amorphous TiAl", "composition, at.%": {"Ti": 50.0, "Al": 50.0}, "the perfect crystal": "TiAl (L10), P4/mmm (123)", "series": ["The residual resistivity of amorphous Ti–Al", "The residual resistivity of TiAl (L10) as it loses its order", "The residual resistivity of amorphous aluminides"], "method": "The Kubo–Greenwood formula, summed by our own script on the levels and velocities of plane-wave PAW DFT in VASP 6.6.1, in r²SCAN, PBEsol and LDA, all on structures that PBEsol relaxed at 400 eV on 2×2×2 k-points. Each method has one self-consistent run on each cell, on 8 other inequivalent k-points, at 400 eV, with a Gaussian smearing of 0.1 eV and the PBE PAW datasets Al and Ti_pv. The runs have no spin, and no moments were tried. A periodic cell conducts perfectly by itself, so each one's conductivity, as a mean over directions, was summed with an added scattering rate η of 0.1 to 0.5 eV (a Lorentzian's half width), and fitted to 1/(ρ + aη) + cη. The result is the cells' mean ρ, and the extrapolation is our own. The atoms are at rest, so it leaves out phonons, as well as grain boundaries, surfaces, spin–orbit coupling and localisation beyond the cell.", "structures found by": "Three glasses of 140 atoms in a cube were quenched on the learned potential PET-MAD-XS, which has no spin, with every mass set to 40 u. Each random packing was held at 3200 K for 4 ps, cooled to 960 K at a fixed volume, in 20 ps, and then further at zero pressure. The learned potential PET-MAD relaxed its atoms, and PBEsol then relaxed those and its volume. That is a far faster quench than any real one, and a deposited film may be less dense, differently ordered, partly crystalline or of several phases.", "our tests": "We haven't tested the size of the glass's cell, or the speed of its quench.", "lab check": "This method missed its lab check on glasses. r²SCAN (or PBEsol, for one with moments) was off by a factor of 1.5 on average, where our limit for passing is 1.35, against the measured resistivities of 14 amorphous alloys of transition metals with Si, Al or N. It was too low for 12 of them, and sevenfold too low for the richest in Si. It also put two of Ti with Si in the wrong order, among three pairs that differ only in composition. All were of two elements, only one had N, and none had Cu, Ru, Rh, Ir, B, C, O or two transition metals.", "results": {"r²SCAN": {"the residual resistivity, in µΩ·cm": 194, "the same from each cell alone, µΩ·cm": [199, 194, 190], "the same from η of 0.2 to 0.6 eV, µΩ·cm": 193, "states at the Fermi level, per eV and atom": 0.84, "the perfect crystal's states there": 0.75, "energy over the perfect crystal, eV per atom": 0.227}, "PBEsol": {"the residual resistivity, in µΩ·cm": 185, "the same from each cell alone, µΩ·cm": [188, 186, 181], "the same from η of 0.2 to 0.6 eV, µΩ·cm": 184, "states at the Fermi level, per eV and atom": 0.94, "the perfect crystal's states there": 0.89, "energy over the perfect crystal, eV per atom": 0.213}, "LDA": {"the residual resistivity, in µΩ·cm": 183, "the same from each cell alone, µΩ·cm": [185, 184, 179], "the same from η of 0.2 to 0.6 eV, µΩ·cm": 181, "states at the Fermi level, per eV and atom": 0.96, "the perfect crystal's states there": 0.91, "energy over the perfect crystal, eV per atom": 0.218}}, "the methods' range, as % of their mean": 6, "each element's rough share of the states at the Fermi level within the atoms' spheres, in r²SCAN, %": {"Ti": 96, "Al": 4}, "the relaxed cells, in PBEsol": {"density, g/cm³": 3.79, "the perfect crystal's density, g/cm³": 3.94, "swelling over the perfect crystal with as many atoms, % by volume (unsure by 0.5 points or more)": 4.0, "shortest and typical distance from an atom of the first element to the nearest of the second, Å": {"Al–Al": [2.41, 2.63], "Al–Ti": [2.51, 2.66], "Ti–Ti": [2.47, 2.71]}}, "the first cell": {"vectors, Å": [[13.181, 0.0, 0.0], [0.0, 13.181, 0.0], [0.0, 0.0, 13.181]], "atoms, Å": [["Al", 2.24, 11.43, 6.75], ["Al", 13.1, 4.46, 3.28], ["Al", 6.31, 3.54, 5.49], ["Al", 7.84, 8.15, 9.42], ["Al", 9.22, 3.76, 12.62], ["Al", 1.34, 7.22, 0.65], ["Al", 11.87, 10.0, 9.31], ["Al", 5.29, 5.78, 12.37], ["Al", 11.61, 6.27, 9.38], ["Al", 12.52, 1.59, 4.16], ["Al", 2.56, 8.67, 2.69], ["Al", 0.03, 10.45, 11.81], ["Al", 11.5, 12.23, 10.67], ["Al", 7.84, 6.26, 12.01], ["Al", 7.66, 9.85, 11.97], ["Al", 0.01, 5.62, 12.04], ["Al", 12.56, 10.24, 3.61], ["Al", 8.89, 4.83, 5.76], ["Al", 6.28, 6.0, 9.48], ["Al", 1.65, 3.61, 11.12], ["Al", 1.22, 3.63, 5.64], ["Al", 13.14, 12.6, 2.52], ["Al", 10.41, 1.43, 12.09], ["Al", 6.4, 10.25, 9.57], ["Al", 0.39, 1.3, 10.48], ["Al", 0.86, 10.17, 1.16], ["Al", 9.74, 1.53, 3.77], ["Al", 2.47, 3.55, 3.25], ["Al", 11.94, 5.83, 1.26], ["Al", 9.02, 2.93, 10.13], ["Al", 6.47, 1.39, 9.45], ["Al", 3.9, 9.88, 9.47], ["Al", 1.23, 5.66, 9.54], ["Al", 3.98, 12.82, 5.28], ["Al", 6.49, 5.79, 1.99], ["Al", 13.16, 6.24, 5.3], ["Al", 8.98, 0.03, 10.37], ["Al", 1.5, 0.97, 6.35], ["Al", 10.17, 8.09, 10.72], ["Al", 4.77, 3.13, 7.89], ["Al", 13.16, 10.14, 7.03], ["Al", 2.47, 9.0, 11.67], ["Al", 2.09, 6.29, 3.59], ["Al", 3.85, 0.83, 7.6], ["Al", 6.17, 10.12, 2.75], ["Al", 6.11, 1.23, 1.31], ["Al", 8.74, 10.29, 4.24], ["Al", 9.27, 7.99, 0.2], ["Al", 4.2, 5.11, 4.58], ["Al", 2.12, 13.06, 9.1], ["Al", 5.2, 10.96, 7.15], ["Al", 11.03, 0.82, 1.45], ["Al", 1.92, 1.48, 12.64], ["Al", 8.59, 10.17, 1.39], ["Al", 6.38, 3.7, 10.9], ["Al", 13.0, 4.82, 7.55], ["Al", 7.4, 12.27, 8.36], ["Al", 6.41, 11.75, 4.84], ["Al", 8.21, 3.89, 3.33], ["Al", 10.53, 8.41, 2.66], ["Al", 8.83, 1.29, 8.03], ["Al", 3.98, 7.53, 5.53], ["Al", 12.69, 2.31, 7.53], ["Al", 2.63, 8.84, 7.39], ["Al", 2.07, 0.79, 3.67], ["Al", 10.77, 12.24, 3.95], ["Al", 3.95, 7.92, 0.38], ["Al", 11.13, 11.2, 1.34], ["Al", 8.62, 2.32, 5.86], ["Al", 9.08, 7.86, 5.37], ["Ti", 9.14, 10.51, 9.79], ["Ti", 9.06, 5.63, 9.57], ["Ti", 4.63, 12.64, 2.72], ["Ti", 11.01, 0.75, 6.29], ["Ti", 7.89, 7.92, 2.89], ["Ti", 10.66, 10.71, 6.23], ["Ti", 8.07, 9.91, 7.11], ["Ti", 5.45, 8.07, 11.03], ["Ti", 4.42, 0.07, 12.69], ["Ti", 2.26, 12.61, 1.12], ["Ti", 3.21, 7.35, 9.49], ["Ti", 12.85, 12.94, 12.94], ["Ti", 9.13, 12.36, 12.98], ["Ti", 10.83, 6.22, 6.77], ["Ti", 11.14, 1.32, 9.39], ["Ti", 10.26, 12.18, 8.21], ["Ti", 4.65, 12.44, 9.58], ["Ti", 1.36, 8.71, 5.09], ["Ti", 1.48, 4.29, 0.83], ["Ti", 7.75, 6.63, 7.31], ["Ti", 6.51, 8.19, 0.61], ["Ti", 12.01, 8.29, 0.12], ["Ti", 3.9, 4.69, 9.85], ["Ti", 7.35, 3.83, 8.08], ["Ti", 0.44, 1.99, 1.68], ["Ti", 3.9, 10.48, 1.29], ["Ti", 13.11, 12.22, 5.29], ["Ti", 13.12, 7.77, 2.87], ["Ti", 4.8, 10.54, 11.96], ["Ti", 10.16, 8.35, 7.96], ["Ti", 12.29, 3.15, 12.88], ["Ti", 3.52, 1.91, 1.57], ["Ti", 6.67, 12.37, 11.21], ["Ti", 8.68, 12.71, 5.69], ["Ti", 5.17, 5.6, 7.03], ["Ti", 6.85, 1.22, 3.94], ["Ti", 10.31, 3.71, 7.89], ["Ti", 10.88, 3.52, 2.22], ["Ti", 10.61, 5.87, 12.02], ["Ti", 5.06, 7.69, 3.05], ["Ti", 12.93, 12.68, 8.08], ["Ti", 1.36, 10.39, 9.47], ["Ti", 11.7, 8.45, 5.32], ["Ti", 10.61, 5.9, 3.82], ["Ti", 3.79, 2.4, 5.35], ["Ti", 6.42, 8.82, 5.25], ["Ti", 9.14, 5.64, 1.4], ["Ti", 2.1, 11.18, 3.54], ["Ti", 5.38, 3.4, 2.91], ["Ti", 0.14, 7.61, 7.78], ["Ti", 11.32, 3.72, 5.3], ["Ti", 0.09, 7.99, 10.74], ["Ti", 6.31, 0.97, 6.65], ["Ti", 4.02, 3.48, 12.57], ["Ti", 2.68, 6.1, 11.89], ["Ti", 2.3, 12.04, 11.58], ["Ti", 8.62, 2.0, 1.37], ["Ti", 2.44, 5.86, 7.02], ["Ti", 6.82, 6.16, 4.7], ["Ti", 10.54, 10.2, 12.18], ["Ti", 4.04, 10.07, 4.78], ["Ti", 3.84, 5.37, 1.51], ["Ti", 3.76, 1.76, 10.39], ["Ti", 5.44, 8.19, 7.88], ["Ti", 6.5, 11.86, 0.65], ["Ti", 2.02, 3.06, 8.29], ["Ti", 7.49, 1.48, 12.18], ["Ti", 6.66, 3.71, 0.48], ["Ti", 8.39, 12.62, 2.56], ["Ti", 11.87, 3.72, 10.29]]}, "run_times": ["melting and quenching, on the learned potential PET-MAD-XS, 3 runs (140 atoms): 1,002 to 1,198 s each on 4 vCPUs (AMD EPYC).", "relaxations with the learned potential PET-MAD, and not DFT, 4 runs (140 to 204 atoms): 28 to 51 s each on 4 vCPUs (AMD EPYC).", "PBEsol relaxation, in VASP, 6 runs (140 to 204 atoms): 320 to 2,663 s each on 32 vCPUs (AMD EPYC, Intel Xeon).", "r²SCAN single point with optical matrix elements, in VASP, 6 runs (140 to 204 atoms): 1,426 to 4,322 s each on 32 vCPUs (AMD EPYC, Intel Xeon).", "PBEsol single point with optical matrix elements, in VASP, 6 runs (140 to 204 atoms): 624 to 2,271 s each on 32 vCPUs (AMD EPYC, Intel Xeon).", "LDA single point with optical matrix elements, in VASP, 6 runs (140 to 204 atoms): 1,103 to 3,550 s each on 32 vCPUs (AMD EPYC, Intel Xeon)."]}